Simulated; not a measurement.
{"formula": "Na3Bi2ScO6", "space_group": "C2/m", "property": "spin–orbit splittings at the band edges", "method": {"name": "r²SCAN with spin–orbit coupling", "program": "dft", "known_error": "In our tests on 11 semiconductors with no atom heavier than tellurium, r²SCAN's split-off energies were typically 5% under the measured ones (in Carrier and Wei, arXiv:cond-mat/0403409), while its gaps are usually too narrow, and its spin splittings have had only one test against measurement (Sakano et al., arXiv:1205.3005)."}, "notes": ["The bands, and so the gap, were made self-consistent with spin–orbit coupling, with no atom moved.", "The crystal has an inversion, which with time reversal keeps every level twofold, so no band's spins are split.", "Coordinates of k are in the reciprocal axes of the conventional cell.", "The remaining notes are on the crystal's structure and ground state.", "With spin–orbit coupling a gap in r²SCAN is usually too narrow, so it needn't be nearer the real one than the gap without."], "values": {"r²SCAN_gap_without_the_coupling_eV": 2.15, "r²SCAN_gap_with_the_coupling_eV": 1.84, "valence_top_at": "zone-boundary point k = (0, 0, 0.5)", "conduction_bottom_at": "zone-boundary point k = (0, 0, 0.5)", "valence_spin_splitting_meV": 0, "valence_spin_splitting_coefficient_α_eV_Å": 0, "conduction_spin_splitting_meV": 0, "conduction_spin_splitting_coefficient_α_eV_Å": 0}, "structure": {"cell": {"a": 5.898, "b": 10.259, "c": 5.852, "beta": 109.51}, "sites": [["Na", "2a", 0, 0, 0], ["Na", "4g", 0, 0.341, 0], ["Bi", "4h", 0, 0.167, 0.5], ["Sc", "2d", 0, 0.5, 0.5], ["O", "4i", 0.2663, 0, 0.7151], ["O", "8j", 0.225, 0.3486, 0.7211]], "relaxed_in": "r²SCAN", "starting_structure": "a calculated one from the Alexandria database"}, "ground_state": {"method": "r²SCAN", "program": "dft", "energy_above_hull_meV_per_atom": 89, "magnetic_order": "none"}, "notes_on_the_results": {"notes": ["Without the coupling, neither edge is a threefold level that lies clear of the other bands, so no split-off energy is given.", "The remaining notes are on the crystal's structure and ground state.", "Without spin–orbit coupling, a wide gap in r²SCAN of an oxide of Bi is typically within about 10% of the measured edge of absorption."]}, "run_times": {"this_property": ["r²SCAN+SOC single point with band energies (12 atoms, 4×4×4 k-mesh, with a search for the band edges over many further k-points): 8 s on 16 vCPUs (Intel Xeon)."]}}